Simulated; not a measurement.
{"formula": "K3Tb2TmSe6", "space_group": "C2/m", "property": "band gap", "method": {"name": "HSE06, without phonons or spin–orbit coupling", "program": "our DFT code", "known_error": "In our tests on six semiconductors with 4f electrons in the core, HSE06's gap was narrower than the measured one, mostly an edge of absorption, by 0.35 eV on average and by up to 0.6."}, "notes": ["HSE06's band edges were sought on its k-mesh, at points where the ground state's bands lie at or near their edges, and where its own levels pointed to a narrower gap. So a place that symmetry doesn't fix is usually taken from those bands, and is only rough.", "Real 4f levels can lie within the gap, and absorb light below it.", "Coordinates of k are in the reciprocal axes of the conventional cell.", "The remaining notes are on the crystal's structure and ground state.", "Tb and Tm are calculated as trivalent, with their 4f electrons held in the core, so those moments and levels are left out. Their PAW files are pslibrary's, regenerated with an added f projector that was set by agreement with VASP.", "Tm's empty 4f level may really lie below the conduction band, and narrow the gap."], "values": {"band_gap_eV": 2.71, "gap_type": "indirect", "valence_top_at": "Γ", "conduction_bottom_at": "zone-boundary point k = (0, 1, 0)", "least_direct_gap_eV": 3.26, "least_direct_gap_at": "near k = (0, 0.85, 0)"}, "structure": {"cell": {"a": 7.208, "b": 12.484, "c": 7.925, "beta": 107.65}, "sites": [["K", "2a", 0, 0, 0], ["K", "4g", 0, 0.3323, 0], ["Tb", "4h", 0, 0.1665, 0.5], ["Tm", "2d", 0, 0.5, 0.5], ["Se", "4i", 0.2402, 0, 0.7075], ["Se", "8j", 0.2335, 0.3355, 0.7071]], "relaxed_in": "r²SCAN+rVV10", "starting_structure": "a calculated one from the Alexandria database"}, "ground_state": {"method": "r²SCAN+rVV10", "program": "our DFT code", "energy_above_hull_meV_per_atom": 1, "band_gap_eV": 2.24, "magnetic_order_without_4f_moments": "none"}, "run_times": {"this_property": ["Our DFT code, HSE06 single point with band energies (12 atoms, 30 k-points, bands at 6 k-points): 4.3 min on 16 vCPUs (Intel Xeon)."]}}